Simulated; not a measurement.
{"molecule": "TaO2Cl", "what": "The cross section and rate for the ionisation of chlorodioxotantalum by electrons, with its polarisability, in the gas", "formula": "ClO2Ta", "about": "Each species is calculated as one molecule in vacuum, in its lowest form found. Molecules are chosen to fill series, and some have never been made.", "series": ["The ions of MO2Cl, in the gas", "The ions of TaO2X, in the gas", "The ions of TaOₙCl, in the gas"], "method": {"structure": "The lowest form found of the neutral, a singlet, from starts that the learned potential OrbMol-v2 proposed. It was relaxed in ωB97X-D3(BJ), in PySCF.", "cross_section": "The binary-encounter-Bethe (BEB) model of Kim and Rudd (Phys. Rev. A 50, 3954), a formula with no fitted constant, on the binding and kinetic energies of Hartree–Fock orbitals from PySCF 2.15.1. Those are in def2-TZVP. The level with the largest share (96%) of the orbital that ωB97X-D3(BJ)'s ion lacks is moved to ωB97M-V's vertical ionisation energy, as is any that lies above that, and the others keep Hartree–Fock's energies, which are often too deep. The rates depend strongly on those levels, so they're rougher than the peak. It's the total over all the ions that a collision gives, but leaves out excitation followed by autoionisation. Orbitals of like energies are listed together. Atoms beyond Ne have that basis uncontracted, and SBKJC core potentials, after Huo and Kim (Chem. Phys. Lett. 319, 576). Ionisation from those cores is left out.", "on_G₀W₀'s_levels": "The same sum, on ωB97X-D3(BJ)'s orbitals in that basis, with their binding energies from PySCF's G₀W₀ (density-fitted, by analytic continuation), and with no level moved. Each estimates a band of the photoelectron spectrum, without spin–orbit coupling, though beyond about 20 eV a real band often breaks up into satellites. Levels that DFT puts deeper than 40 eV only keep DFT's energies, and are marked so. A level's make-up is Löwdin's, in the free atoms' orbitals.", "dipole_and_polarisability": "ωB97M-V without its VV10 term, in PySCF, with all electrons in x2c-TZVPPall and diffuse functions. The polarisability is the electronic part alone, from the dipole in small static fields."}, "checks_against_measurements": ["On 1 measured peak cross section of a transition metal's compound, BEB on Hartree–Fock's levels is off by 0.30 Å² (2.0%), but that is too few to judge. BEB on G₀W₀'s levels is off by 9.7%.", "The rates, and the cross sections away from the peak, aren't checked.", "On 23 measured first photoelectron bands of transition metals' compounds (mostly closed shells), G₀W₀ is off by a mean of 0.25 eV (2.6%) and at most 0.7 eV, which passes the limit of 5% that was set beforehand. Their deeper levels aren't checked.", "On 16 measured polarisabilities (of hydrides, halides, three metallocenes and OsO4), ωB97M-V is off by a mean of 0.31 Å³ (3.6%), which passes the limit of 6% that was set beforehand, as do its trends. It had no case like this one, so this counts as unchecked."], "doubts": ["Some of these results are doubtful; see the notes after them."], "vertical_ionisation_energy_eV": {"ωB97M-V": 10.82, "PBE0-D3(BJ)": 10.62, "r²SCAN-D4": 10.51, "B2GP-PLYP-D3(BJ)": 11.08, "CCSD(T)": 10.87}, "Hartree–Fock_orbitals_[binding_eV,kinetic_eV,electrons]": [[12.4, 59.8, 2, "moved to the ionisation energy"], [12.9, 43.6, 2], [13.0, 36.1, 2], [13.2, 46.7, 2], [14.1, 40.1, 2], [14.2, 45.5, 2], [15.1, 34.0, 2], [15.2, 54.9, 2], [15.5, 49.4, 2], [29.8, 16.1, 2], [33.0, 80.9, 4], [52.3, 46.1, 6], [90.7, 35.8, 2], [559.4, 794.6, 4]], "BEB_cross_section_Å²": {"12 eV": 0.0855, "15 eV": 0.745, "20 eV": 2.95, "30 eV": 5.96, "50 eV": 8.63, "70 eV": 9.44, "100 eV": 9.49, "200 eV": 7.91, "500 eV": 4.83, "1000 eV": 2.97}, "its_peak": {"eV": 85, "Å²": 9.56}, "BEB_rate_coefficient_for_Maxwellian_electrons_m³_per_s": {"kT = 2 eV": {"value": 1.1e-16, "with_the_methods'_highest_and_lowest_ionisation_energies": [1e-16, 1.2e-16]}, "kT = 3 eV": {"value": 1.2e-15, "with_the_methods'_highest_and_lowest_ionisation_energies": [1.2e-15, 1.3e-15]}, "kT = 5 eV": {"value": 9.8e-15, "with_the_methods'_highest_and_lowest_ionisation_energies": [9.6e-15, 1e-14]}, "kT = 10 eV": {"value": 5.8e-14, "with_the_methods'_highest_and_lowest_ionisation_energies": [5.8e-14, 5.9e-14]}}, "on_G₀W₀'s_levels": {"G₀W₀_levels_[binding_eV,kinetic_eV,electrons,make-up]": [[10.9, 63.7, 2, "96% O 2p"], [11.8, 49.9, 2, "58% O 2p, 37% Cl 3p"], [12.0, 37.7, 2, "66% Cl 3p, 30% O 2p"], [12.2, 52.2, 2, "74% O 2p"], [12.9, 34.4, 2, "59% Cl 3p, 21% O 2p"], [13.0, 53.4, 2, "64% O 2p, 28% Ta 5d"], [13.5, 46.2, 4, "50% O 2p, 24% Cl 3p"], [14.0, 35.3, 2, "47% Cl 3p, 24% O 2p"], [25.0, 16.7, 2, "90% Cl 3s"], [27.8, 82.2, 4, "80% O 2s"], [46.9, 46.0, 6, "95% Ta 5p", "DFT's"], [81.0, 36.3, 2, "97% Ta 5s", "DFT's"], [522.9, 793.9, 4, "100% O 1s", "DFT's"]], "BEB_cross_section_Å²": {"12 eV": 0.0906, "15 eV": 1.38, "20 eV": 3.94, "30 eV": 7.28, "50 eV": 10.2, "70 eV": 11.0, "100 eV": 10.9, "200 eV": 8.95, "500 eV": 5.41, "1000 eV": 3.32}, "its_peak": {"eV": 81, "Å²": 11.0}, "BEB_rate_coefficient_for_Maxwellian_electrons_m³_per_s": {"kT = 2 eV": 1.8e-16, "kT = 3 eV": 1.8e-15, "kT = 5 eV": 1.3e-14, "kT = 10 eV": 7.3e-14}, "agreement": "Its first level, at 10.92 eV, is 1% above ωB97M-V's vertical ionisation energy. Its peak is 15% above that on Hartree–Fock's levels, and its rate at kT = 3 eV is 47% above theirs."}, "in_ωB97M-V": {"dipole_moment_D": 5.16, "mean_polarisability_Å³": 8.19}, "atoms_in_ωB97X-D3(BJ)_Å": "Ta 0.000 0.000 0.000; O 0.530 -1.572 -0.465; O -1.285 0.453 -1.054; Cl 1.719 1.555 0.028", "notes_on_the_results": {"doubts": ["In the reference determinant of B2GP-PLYP-D3(BJ), TaO2Cl⁺ at the neutral's structure is a mixture of spins (⟨S²⟩ is 0.90, against 0.75 for a pure doublet), which makes B2GP-PLYP-D3(BJ) less sure."]}, "run_times": ["ωB97X-D3(BJ) relaxations of a neutral species, with its vibrations, and its single points in four functionals and with spin–orbit coupling, and its ions at that structure, its Hartree–Fock orbitals and its dipole in small fields, in PySCF (4 atoms): 818 s on 4 vCPUs (AMD EPYC).", "ωB97X-D3(BJ) single points of a neutral and its cation, with the neutral's Hartree–Fock orbitals and G0W0 levels, in PySCF (4 atoms): 22 s on 4 vCPUs (AMD EPYC)."]}